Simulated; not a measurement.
{"formula": "Ca8Pt2Ge", "space_group": "Cm", "property": "relaxed structure and formation energy", "method": {"name": "r²SCAN", "program": "our DFT code", "known_error": "On alloys and other crystals with few anions or none in our tests, it missed measured formation enthalpies by 0.05 eV per atom and volumes by 1.5% on average. Its competing phases and elements may have used any of our builds. Put on one zero, their energies agreed within 0.13 meV per atom in nine of ten, but about one magnetic run in fifty ended in another state."}, "notes": ["The values with spin–orbit coupling rest on a further run, with no atom moved. All the others leave it out. In our tests on six compounds, our DFT code and VASP differed by 0.01 eV per atom on average in the coupling's effect on the formation energy.", "The hull is built from a list of measured and predicted phases of these elements, in the same method. Most of those were relaxed by a learned potential and then loosely by DFT, which in a few left the potential's cell as it was.", "In our tests the cohesive energies of 22 transition metals missed by 0.4 eV per atom on average, and a compound carries its elements' errors in proportion.", "The states at the Fermi level are averaged over about 0.1 eV.", "A label such as Ca1 counts that element's sites, in the structure's order.", "The formation energy is relative to fcc Ca, fcc Pt and diamond Ge.", "Our list of phases has no other structure of this formula, so none was compared."], "structure": {"cell": {"a": 8.967, "b": 13.162, "c": 5.817, "beta": 105.24}, "sites": [["Ca", "2a", 0, 0, 0], ["Ca", "2a", 0.2653, 0, 0.6104], ["Ca", "4b", 0.128, 0.2692, 0.8019], ["Ca", "4b", 0.3315, 0.3661, 0.3772], ["Ca", "4b", 0.4337, 0.134, 0.2019], ["Pt", "4b", 0.1362, 0.1855, 0.3074], ["Ge", "2a", 0.6305, 0, 0.9242]], "relaxed_in": "r²SCAN", "before_relaxation": {"source": "a calculated one from the Alexandria database", "space_group": "Cm", "cell": {"a": 9.003, "b": 13.228, "c": 5.828, "beta": 105.26}, "sites": [["Ca", "2a", 0, 0, 0], ["Ca", "2a", 0.2628, 0, 0.6105], ["Ca", "4b", 0.1279, 0.268, 0.803], ["Ca", "4b", 0.3302, 0.367, 0.3806], ["Ca", "4b", 0.4325, 0.1332, 0.2049], ["Pt", "4b", 0.1341, 0.1856, 0.3069], ["Ge", "2a", 0.6299, 0, 0.9125]]}}, "values": {"formation_energy_eV_per_atom": -0.56, "energy_above_hull_meV_per_atom": 107, "cohesive_energy_eV_per_atom": 3.46, "band_gap_eV": 0.0, "states_at_fermi_level_per_eV_per_atom": 0.48, "unenhanced_sommerfeld_coefficient_mJ_per_K2_per_mol_of_atoms": 1.12, "density_g_per_cm3": 3.93, "volume_Å3_per_atom": 30.11, "magnetic_order": "none", "formation_energy_with_spin_orbit_eV_per_atom": -0.546, "band_gap_with_spin_orbit_eV": 0.0, "states_at_fermi_level_with_spin_orbit_per_eV_per_atom": 0.47, "dimensions_of_bonding": 3, "is_polar": true, "nearest_neighbours_Å": {"Ca–Pt": 2.92, "Ca–Ge": 3.12}, "neighbours": {"Ca1, Ca2, Ca4 and Ca5": "2 Pt at 2.92 to 3.08 Å, 1 Ge at 3.21 to 3.30 Å and 8 Ca at 3.42 to 4.00 Å", "Ca3": "2 Pt at 3.10 and 3.12 Å, 1 Ge at 3.12 Å and 8 Ca at 3.49 to 4.00 Å", "Pt": "8 Ca at 2.92 to 3.12 Å [square antiprism]", "Ge": "8 Ca at 3.12 to 3.30 Å"}, "lowest_mixture_of_other_formulas": [{"formula": "Ca5Pt2", "space_group": "C2/c", "share_of_atoms": 0.509, "formation_energy_eV_per_atom": -0.738, "structure_is_from": "the Materials Project"}, {"formula": "Ca2Ge", "space_group": "Pnma", "share_of_atoms": 0.273, "formation_energy_eV_per_atom": -0.723, "structure_is_from": "the Materials Project"}, {"formula": "Ca5Pt", "space_group": "Pnma", "share_of_atoms": 0.218, "formation_energy_eV_per_atom": -0.432, "structure_is_by_analogy": true}], "energy_above_that_mixture_meV_per_atom": 107}, "notes_on_the_results": {"notes": ["DFT reaches this structure both by itself and after a learned potential has taken the relaxation's first steps. No distortion of lower symmetry was looked for, except any that an order of spins or orbitals brings, so the crystal may be unstable against one.", "No moments survive from a start with parallel spins."]}, "run_times": {"relaxation_and_ground_state": ["The learned potential PET-MAD, first guess at the structure, which DFT may not use (11 atoms): 11 s on 4 vCPUs (Intel Xeon).", "Our DFT code, r²SCAN single point, 3 runs (11 atoms): from 20 s (96 k-points, light settings) to 40 s (30 k-points, spin-polarised) on 4 vCPUs (AMD EPYC), summing to 97 s.", "Our DFT code, r²SCAN single point, 2 runs (11 atoms): 20 s (96 k-points, spin-polarised, light settings) and 24 s (324 k-points) on 16 vCPUs (AMD EPYC).", "Our DFT code, r²SCAN relaxation, 2 runs (11 atoms): 9 s (54 k-points, 4 steps) and 31 s (135 k-points, 6 steps) on 16 vCPUs (AMD EPYC).", "Our DFT code, r²SCAN single point with band energies (11 atoms, 150 k-points, bands at 219 k-points): 41 s on 16 vCPUs (AMD EPYC).", "Our DFT code, r²SCAN single point with density of states (11 atoms, 75 k-points, 600-point k-mesh for the density of states): 24 s on 16 vCPUs (AMD EPYC).", "Our DFT code, r²SCAN+SOC single point with density of states (11 atoms, 75 k-points, 600-point k-mesh for the density of states): 70 s on 16 vCPUs (AMD EPYC).", "Together these used 66 vCPU-minutes."]}}